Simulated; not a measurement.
{"formula": "MnNbO3F", "space_group": "P2_1/m", "property": "effective masses", "method": {"name": "r²SCAN+U without spin–orbit coupling or phonons, as the bare bands' conductivity masses, averaged over each edge's carriers at 300 K", "program": "The DFT code and BoltzTraP2 26.3.1"}, "notes": ["A carrier's mass is the harmonic mean over directions.", "The distance to the next band is the least at one k-point, among the states within 0.1 eV of the edge.", "The moments are held in their order, which a real crystal may have lost at 300 K. Another order, even of nearly the same energy, can halve or double a heavy mass.", "Values are capped at 50 mₑ. A heavier mass is only rough, and the interpolation's noise can make it far too light.", "These masses can depend strongly on the U, and with the same U two codes differed by a quarter in one of our tests. Real carriers in such a crystal may hop as small polarons, which are left out.", "The remaining notes are on the crystal's structure and ground state.", "In our tests on oxides of divalent Mn or Ni, the gap in r²SCAN with a U was mostly too narrow, by up to 1.8 eV.", "r²SCAN+U can choose the wrong magnetic order, or give one to a crystal that really has none."], "caution": "Some of these results are doubtful; see the notes after them.", "structure": {"cell": {"a": 6.529, "b": 3.695, "c": 6.894, "beta": 111.55}, "sites": [["Mn", "2e", 0.1476, 0.25, 0.2027], ["Nb", "2e", 0.3303, 0.25, 0.783], ["O", "2e", 0.0947, 0.25, 0.8808], ["O", "2e", 0.1954, 0.25, 0.5087], ["O", "2e", 0.5757, 0.25, 0.14], ["F", "2e", 0.6493, 0.25, 0.7556]], "relaxed_in": "r²SCAN+U (U = 1.7 eV on Mn)", "starting_structure": "a calculated one from the Open Quantum Materials Database"}, "values": {"electron_mass_mₑ": 3.1, "electron_masses_by_direction_mₑ": {"along b": 1.1, "at 15° from [10−1]": 46, "at 11° from [101]": "over 50"}, "electron_density_of_states_mass_mₑ": 6.2, "effective_density_of_conduction_states_at_300_K_per_cm3": 3.9e+20, "distance_to_the_next_conduction_band_of_its_spin_eV": 0.09, "hole_mass_mₑ": 14, "hole_masses_by_direction_mₑ": {"along b": 5.3, "at 13° from the normal to the ab plane": "over 50", "at 13° from a": "over 50"}, "hole_density_of_states_mass_mₑ": 17, "effective_density_of_valence_states_at_300_K_per_cm3": 1.7e+21, "distance_to_the_next_valence_band_of_its_spin_eV": 0.0}, "ground_state": {"method": "r²SCAN+U", "program": "dft", "energy_above_hull_meV_per_atom": 35, "magnetic_order": "antiferromagnetic"}, "notes_on_the_results": {"notes": ["Electrons: 1.07 mₑ along b, 45.9 at 15° from [10−1] and 160 at 11° from [101], with a harmonic mean of 3.12. Their density-of-states mass, with all bands and valleys, is 6.19 mₑ. At the edge's own wavevector, the next band of its spin lies 0.15 eV higher. Among the states within 0.1 eV of the edge, that vertical distance falls to about 0.09 eV.", "Holes: 5.30 mₑ along b, 62 at 13° from the normal to the ab plane and 130 at 13° from a, with a harmonic mean of 14.1. Their density-of-states mass, with all bands and valleys, is 16.6 mₑ. At the edge's own wavevector, the next band of its spin lies 0.02 eV lower. Among the states within 0.1 eV of the edge, that vertical distance falls to zero.", "The magnetic cell is twice as large as the crystal's primitive cell. That folds the bands, so the next band can be the same one, brought from another wavevector.", "The remaining notes are on the crystal's structure and ground state.", "The crystal's relaxation began in space group P-1 with 12 atoms in the primitive cell, and ended within 0.03 Å of the higher symmetry of space group P2_1/m."], "on_the_method": {"known_error": "We have no test on magnets or on bands as narrow as its electrons' and holes', whose masses depend strongly on the functional and the U, and whose real carriers often hop as small polarons."}}, "run_times": {"this_property": ["r²SCAN+U single point with band energies, 6 runs (24 atoms, 140 k-points, spin-polarised): from 21 s (bands at 1 k-point) to 88 s (bands at 320 k-points) on 16 vCPUs (AMD EPYC), summing to 5.6 min.", "BoltzTraP2, band interpolation and Boltzmann transport (24 atoms, 12 bands, 609 irreducible k-points): 8 s on 4 vCPUs (AMD EPYC).", "Together these used 90 vCPU-minutes."]}}